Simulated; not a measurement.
{"series": "The resistance of the Σ65 (740)[001] symmetric tilt boundary in cubic conductors", "what_changes": "the conductor, and with it any crystal structure and the boundary's lowest form, such as which element lies on its plane", "about": "These values are gathered from the members' own records, and the series may have further members that aren't given here. A pair of members is compared in the methods that have both. The methods disagree on it if two put it in opposite orders, each by more than any stated margin, and it's otherwise too close to tell if one is within that margin. Signs are counted likewise. A percentage is null where the mean size is within the margin. Agreement between methods doesn't show that they're right.", "quantities": [{"quantity": "the specific resistance at 300 K, in fΩ m²", "methods_and_checks": [{"for": ["Cu (fcc)", "Al (fcc)", "Rh (fcc)"], "about": "Landauer transmission from plane-wave DFT, in r²SCAN, PBEsol and LAK (the meta-GGA of Lebeda, Aschebrock and Kümmel), across one flat, ordered boundary that r²SCAN relaxed from potentials' proposals. The resistance leaves out the perfect crystals' ballistic one. This method missed its lab check. As a share of what measured polycrystals show for each boundary crossed, which is itself uncertain by up to twofold, the median resistance of clean coincidence boundaries was about 90% in Al, 20% in Cu and 20% in Ni. Against less certain measurements it was about 50% in Au and 80% in Mo. Aluminium's coherent twin resisted 9 times as much as in its one measurement, in each of two programs. Earlier studies by this method missed too, as real boundaries in bulk metals resisted more than the calculated ones."}, {"for": ["Ir (fcc)"], "about": "Landauer transmission from plane-wave DFT, in r²SCAN, PBEsol, LAK (the meta-GGA of Lebeda, Aschebrock and Kümmel) and PBEsol+SOC (with spin–orbit coupling), across one flat, ordered boundary that r²SCAN relaxed from potentials' proposals. The resistance leaves out the perfect crystals' ballistic one. This method missed its lab check. As a share of what measured polycrystals show for each boundary crossed, which is itself uncertain by up to twofold, the median resistance of clean coincidence boundaries was about 90% in Al, 20% in Cu and 20% in Ni. Against less certain measurements it was about 50% in Au and 80% in Mo. Aluminium's coherent twin resisted 9 times as much as in its one measurement, in each of two programs. Earlier studies by this method missed too, as real boundaries in bulk metals resisted more than the calculated ones."}], "members": [{"member": "Cu (fcc)", "r²SCAN": 0.134, "PBEsol": 0.132, "LAK": 0.137}, {"member": "Al (fcc)", "r²SCAN": 0.403, "PBEsol": 0.363, "LAK": 0.413}, {"member": "Ir (fcc)", "note": "In the transmission's longer slab r²SCAN leaves a force of 0.12 eV/Å on a relaxed atom.", "r²SCAN": 0.545, "PBEsol": 0.538, "LAK": 0.57, "PBEsol+SOC": 0.571}, {"member": "Rh (fcc)", "note": "In the transmission's longer slab r²SCAN leaves a force of 0.13 eV/Å on a relaxed atom.", "r²SCAN": 0.364, "PBEsol": 0.372, "LAK": 0.353}], "agreement": {"margin": 0.02, "all methods": {"on_each_member's_sign": {"agree": 4, "disagree": 0}, "on_each_pair's_order": {"agree": 5, "disagree": 0, "too_close_to_tell": 1}}, "PBEsol against r²SCAN": {"on_each_member's_sign": {"agree": 4, "disagree": 0}, "on_each_pair's_order": {"agree": 5, "disagree": 0, "too_close_to_tell": 1}, "mean_difference": -0.0103, "mean_absolute_difference_as_percent_of_the_mean_size": 3.9, "mean_absolute_difference_in_changes_between_members_as_percent_of_their_mean_size": 11.7}, "LAK against r²SCAN": {"on_each_member's_sign": {"agree": 4, "disagree": 0}, "on_each_pair's_order": {"agree": 6, "disagree": 0}, "mean_difference": 0.00675, "mean_absolute_difference_as_percent_of_the_mean_size": 3.4, "mean_absolute_difference_in_changes_between_members_as_percent_of_their_mean_size": 9.0}}}]}